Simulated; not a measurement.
{"formula": "K7BiO2", "space_group": "Cmmm", "property": "refractive index and optical absorption", "method": {"name": "r²SCAN+rVV10 by independent particles, moved to HSE06's gap, without excitons, local fields, phonons or spin–orbit coupling", "program": "dft"}, "notes": ["The remaining notes are on the crystal's structure and ground state.", "The ground state's two gaps alone don't show whether spin–orbit coupling has inverted the bands.", "Without spin–orbit coupling, the gap in r²SCAN+rVV10 of a compound of Pb, Bi or Po can be far wider than the real one, as it is in PbTe and Bi₂Te₃."], "caution": "Some of these results are doubtful; see the notes after them.", "values": {"refractive_index_at_589_nm": null, "onset_of_direct_absorption_at_1_per_μm_eV": null}, "structure": {"cell": {"a": 8.225, "b": 13.677, "c": 5.428}, "sites": [["K", "2a", 0, 0, 0], ["K", "4j", 0, 0.2016, 0.5], ["K", "8p", 0.1847, 0.3556, 0], ["Bi", "2c", 0.5, 0, 0.5], ["O", "4i", 0, 0.1921, 0]], "relaxed_in": "r²SCAN+rVV10", "starting_structure": "a calculated one from the Alexandria database"}, "ground_state": {"method": "r²SCAN+rVV10", "program": "dft", "energy_above_hull_meV_per_atom": 54, "magnetic_order": "none"}, "notes_on_the_results": {"notes": ["The unshifted direct gap is under 0.15 eV. The dipoles grow as one over that gap, and a shift doesn't shrink them, so the absorption near the edge can be far too high. So none of the figures in these notes is given as a value.", "Optical spectrum by independent particles, in the DFT code with r²SCAN+rVV10, without excitons, local fields, phonons or spin–orbit coupling. Every transition is moved up by 0.21 eV, which makes the least direct gap 0.28 eV, as in HSE06. That is also its band gap, to within 0.02 eV.", "The transition across r²SCAN+rVV10's least direct gap, at Γ, is weak: its Kane energy 2|p|²/m is 0.29 eV, as a mean over polarisations (0.00 along a, 0.00 along b and 0.87 along c). The first one at that point whose mean Kane energy is 1 eV or more lies 0.65 eV higher.", "Averaged over polarisations, absorption reaches 1 per μm (10⁴ cm⁻¹) at 0.30 eV, which is 0.03 eV above the band gap of 0.27 eV, and 10 per μm at 1.61 eV. At 589 nm (2.10 eV) it is 20 per μm.", "Some polarisation reaches 1 per μm at 0.28 eV, and at 1.05 eV all of them do, a spread of 0.77 eV. By axis, it is first reached at 1.05 eV along a, 0.94 eV along b and 0.28 eV along c.", "Up to 7 eV, the mean ε₂, smoothed by 0.1 eV, has peaks of 1.4 at 0.4 eV, 4.5 at 2.3 eV, 5.2 at 3.2 eV and 4.8 at 4.8 eV.", "With the ions held, the mean permittivity is 6.75 in the static limit, for a long-wave index of 2.60 and a birefringence of 0.254. At 589 nm the mean refractive index is 2.33 (2.56 along a, 2.44 along b and 2.18 along c), with a birefringence of 0.385. That photon's energy lies above the direct gap, so the index there is the real part of a complex one, and can change fast with the wavelength. The mean index doesn't rise from 656 nm to 486, where it is 2.50 and 1.96, so it has no Abbe number.", "Sunlight (AM1.5G) offers 69.0 mA/cm² above the band gap of 0.27 eV, of which a film 500 nm thick on a mirror, with no reflection at its front, absorbs 62.3. With only the radiative loss of a perfect absorber with that gap, the film's efficiency would be 3.3%.", "The shift exceeds the gap that it corrects, so the strength of the absorption near the edge is uncertain. With Bi, spin–orbit coupling could lower the edge by anything from almost nothing to about 1.2 eV, and no value from this spectrum is corrected for that. If p, d or f levels of Bi form a band edge, spin–orbit coupling mixes them, which can brighten a weak or forbidden transition, though not one that parity forbids, and can shrink the spread between polarisations."], "on_the_method": {"known_error": "Our tests don't cover a spectrum that fails its checks."}}, "run_times": {"this_property": ["HSE06 single point with band energies, 3 runs (10 atoms, 60 k-points): from 11 s (bands at 2 k-points) to 30 s (bands at 5 k-points) on 16 vCPUs, summing to 68 s.", "r²SCAN+rVV10 single point with independent-particle optics (10 atoms, 192 k-points, 96-point k-mesh for the optics, 99 bands, k·p interpolation between the k-points): 1.7 min on 4 vCPUs (Intel Xeon).", "r²SCAN+rVV10 single point with independent-particle optics (10 atoms, 192 k-points, 1 k-point for the optics, 14 empty bands): 55 s on 4 vCPUs (Intel Xeon).", "Together these used 29 vCPU-minutes."]}}